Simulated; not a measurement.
{"series": "Loss of OH from M(OH)2 as a radical, in the gas", "what_changes": "the central atom, M", "about": "These values are gathered from the members' own records, and the series may have further members that aren't given here. A pair of members is compared in the methods that have both. The methods disagree on it if two put it in opposite orders, each by more than any stated margin, and it's otherwise too close to tell if one is within that margin. Signs are counted likewise. A percentage is null where the mean size is within the margin. Agreement between methods doesn't show that they're right.", "quantities": [{"quantity": "the reaction's enthalpy at 298 K, in kJ/mol", "methods_and_checks": [{"for": ["Be(OH)2", "Mg(OH)2", "Ca(OH)2", "Sr(OH)2", "Ba(OH)2", "Zn(OH)2", "Cd(OH)2", "B(OH)2", "Al(OH)2", "Ga(OH)2", "In(OH)2", "Si(OH)2", "Ge(OH)2", "Sn(OH)2", "Pb(OH)2", "P(OH)2", "As(OH)2", "Sb(OH)2", "Bi(OH)2", "S(OH)2", "Se(OH)2", "Te(OH)2"], "about": "Single points, in Gaussian bases, on PBE0-D3(BJ) structures, with shared vibrational and spin–orbit terms. CCSD(T) is in a triple-zeta basis, with MP2's correction to quadruple zeta. A member may never have been made. The check that follows covers only the members that are marked as within it. On 36 measured main-group bond enthalpies (nearly all to H, halogens or alkyls, and none of them to Ga or In), ωB97M-V is off by a mean of 10 kJ/mol (3.1%), and passes the marks that were set beforehand."}, {"for": ["Zr(OH)2", "Hf(OH)2", "Ta(OH)2"], "about": "Single points, in Gaussian bases, on PBE0-D3(BJ) structures, with shared vibrational and spin–orbit terms. CCSD(T) is in a triple-zeta basis, with MP2's correction to quadruple zeta. A member may never have been made. The check that follows covers only the members that are marked as within it. On 30 measured transition metals' bond enthalpies (nearly all to F, Cl or methyl, and none of them to Zr or Hf), ωB97M-V is off by a mean of 18 kJ/mol (4.8%), and passes the marks that were set beforehand."}], "members": [{"member": "Be(OH)2", "ωB97M-V": 582.8, "PBE0-D3(BJ)": 554.3, "r²SCAN-D4": 552.6, "ωB97M(2)": 568.4, "CCSD(T)": 578.3}, {"member": "Mg(OH)2", "ωB97M-V": 455.7, "PBE0-D3(BJ)": 428.0, "r²SCAN-D4": 433.0, "ωB97M(2)": 438.8, "CCSD(T)": 454.4}, {"member": "Ca(OH)2", "ωB97M-V": 460.7, "PBE0-D3(BJ)": 435.3, "r²SCAN-D4": 445.4, "ωB97M(2)": 446.7, "CCSD(T)": 456.0}, {"member": "Sr(OH)2", "ωB97M-V": 441.2, "PBE0-D3(BJ)": 416.6, "r²SCAN-D4": 425.5, "ωB97M(2)": 428.7, "CCSD(T)": 435.3}, {"member": "Ba(OH)2", "ωB97M-V": 448.5, "PBE0-D3(BJ)": 425.6, "r²SCAN-D4": 434.6, "ωB97M(2)": 435.5, "CCSD(T)": 435.2}, {"member": "Zr(OH)2", "note": "In ωB97M-V, Zr(OH)2 is a mixture of spins (⟨S²⟩ is 0.60, against 0.00 for a pure singlet), and its energy isn't corrected for that. The methods disagree on the spin of Zr(OH)2: the triplet is lower in PBE0-D3(BJ) and r²SCAN-D4 and ωB97M(2). Every value is for the singlet.", "ωB97M-V": 529.1, "PBE0-D3(BJ)": 531.2, "r²SCAN-D4": 536.2, "ωB97M(2)": 533.4, "CCSD(T)": 526.3}, {"member": "Hf(OH)2", "note": "Hf(OH) has a degenerate ground state, whose spin–orbit lowering (about 17 kJ/mol to first order) is treated only roughly, and may be missed in part or wholly. Every method shares that error.", "ωB97M-V": 552.2, "PBE0-D3(BJ)": 541.9, "r²SCAN-D4": 548.5, "ωB97M(2)": 563.2, "CCSD(T)": 564.2}, {"member": "Ta(OH)2", "note": "In ωB97M-V, Ta(OH)2 is a mixture of spins (⟨S²⟩ is 0.87, against 0.75 for a pure doublet), and its energy isn't corrected for that. The methods disagree on the spin of Ta(OH)2: the quartet is lower in PBE0-D3(BJ) and r²SCAN-D4. Every value is for the doublet. Ta(OH) has a degenerate ground state, whose spin–orbit lowering (about 10 kJ/mol to first order) is treated only roughly, and may be missed in part or wholly. Every method shares that error. CCSD(T) is unsure for Ta(OH), whose T1 diagnostic is 0.043. The DFT code warned of Ta(OH) in CCSD(T) (reference not lowest), so that method's value is less sure.", "ωB97M-V": 557.9, "PBE0-D3(BJ)": 552.5, "r²SCAN-D4": 579.5, "ωB97M(2)": 568.4, "CCSD(T)": 557.6}, {"member": "Zn(OH)2", "ωB97M-V": 410.1, "PBE0-D3(BJ)": 395.6, "r²SCAN-D4": 399.8, "ωB97M(2)": 415.2, "CCSD(T)": 421.5}, {"member": "Cd(OH)2", "ωB97M-V": 344.8, "PBE0-D3(BJ)": 327.2, "r²SCAN-D4": 329.2, "ωB97M(2)": 344.0, "CCSD(T)": 342.6}, {"member": "B(OH)2", "ωB97M-V": 399.6, "PBE0-D3(BJ)": 430.1, "r²SCAN-D4": 439.2, "ωB97M(2)": 410.9, "CCSD(T)": 401.9}, {"member": "Al(OH)2", "ωB97M-V": 312.1, "PBE0-D3(BJ)": 331.0, "r²SCAN-D4": 351.4, "ωB97M(2)": 324.3, "CCSD(T)": 329.1}, {"member": "Ga(OH)2", "ωB97M-V": 203.9, "PBE0-D3(BJ)": 212.2, "r²SCAN-D4": 225.7, "ωB97M(2)": 213.0, "CCSD(T)": 203.5}, {"member": "In(OH)2", "ωB97M-V": 172.7, "PBE0-D3(BJ)": 173.2, "r²SCAN-D4": 187.4, "ωB97M(2)": 174.6, "CCSD(T)": 162.0}, {"member": "Si(OH)2", "ωB97M-V": 530.0, "PBE0-D3(BJ)": 507.0, "r²SCAN-D4": 510.4, "ωB97M(2)": 529.7, "CCSD(T)": 523.0}, {"member": "Ge(OH)2", "ωB97M-V": 443.5, "PBE0-D3(BJ)": 433.2, "r²SCAN-D4": 438.8, "ωB97M(2)": 451.2, "CCSD(T)": 444.1}, {"member": "Sn(OH)2", "ωB97M-V": 399.9, "PBE0-D3(BJ)": 389.8, "r²SCAN-D4": 396.4, "ωB97M(2)": 406.9, "CCSD(T)": 400.8}, {"member": "Pb(OH)2", "ωB97M-V": 326.5, "PBE0-D3(BJ)": 319.7, "r²SCAN-D4": 326.4, "ωB97M(2)": 334.3, "CCSD(T)": 329.8}, {"member": "P(OH)2", "ωB97M-V": 404.5, "PBE0-D3(BJ)": 390.6, "r²SCAN-D4": 388.9, "ωB97M(2)": 398.9, "CCSD(T)": 391.5}, {"member": "As(OH)2", "ωB97M-V": 346.4, "PBE0-D3(BJ)": 339.9, "r²SCAN-D4": 341.8, "ωB97M(2)": 350.9, "CCSD(T)": 339.7}, {"member": "Sb(OH)2", "ωB97M-V": 333.4, "PBE0-D3(BJ)": 325.3, "r²SCAN-D4": 327.6, "ωB97M(2)": 337.4, "CCSD(T)": 327.8}, {"member": "Bi(OH)2", "ωB97M-V": 259.8, "PBE0-D3(BJ)": 253.4, "r²SCAN-D4": 256.7, "ωB97M(2)": 264.6, "CCSD(T)": 256.5}, {"member": "S(OH)2", "ωB97M-V": 312.8, "PBE0-D3(BJ)": 303.2, "r²SCAN-D4": 299.7, "ωB97M(2)": 312.3, "CCSD(T)": 305.5}, {"member": "Se(OH)2", "ωB97M-V": 284.6, "PBE0-D3(BJ)": 281.3, "r²SCAN-D4": 280.5, "ωB97M(2)": 292.0, "CCSD(T)": 283.9}, {"member": "Te(OH)2", "ωB97M-V": 281.6, "PBE0-D3(BJ)": 277.4, "r²SCAN-D4": 277.8, "ωB97M(2)": 289.8, "CCSD(T)": 283.4}], "agreement": {"margin": 4.0, "all methods": {"on_each_member's_sign": {"agree": 25, "disagree": 0}, "on_each_pair's_order": {"agree": 271, "disagree": 15, "too_close_to_tell": 14}}, "PBE0-D3(BJ) against ωB97M-V": {"on_each_member's_sign": {"agree": 25, "disagree": 0}, "on_each_pair's_order": {"agree": 278, "disagree": 8, "too_close_to_tell": 14}, "mean_difference": -8.75, "mean_absolute_difference_as_percent_of_the_mean_size": 3.5, "mean_absolute_difference_in_changes_between_members_as_percent_of_their_mean_size": 11.9}, "r²SCAN-D4 against ωB97M-V": {"on_each_member's_sign": {"agree": 25, "disagree": 0}, "on_each_pair's_order": {"agree": 275, "disagree": 13, "too_close_to_tell": 12}, "mean_difference": -2.45, "mean_absolute_difference_as_percent_of_the_mean_size": 3.6, "mean_absolute_difference_in_changes_between_members_as_percent_of_their_mean_size": 14.9}, "ωB97M(2) against ωB97M-V": {"on_each_member's_sign": {"agree": 25, "disagree": 0}, "on_each_pair's_order": {"agree": 286, "disagree": 5, "too_close_to_tell": 9}, "mean_difference": 1.55, "mean_absolute_difference_as_percent_of_the_mean_size": 2.0, "mean_absolute_difference_in_changes_between_members_as_percent_of_their_mean_size": 7.8}, "CCSD(T) against ωB97M-V": {"on_each_member's_sign": {"agree": 25, "disagree": 0}, "on_each_pair's_order": {"agree": 285, "disagree": 4, "too_close_to_tell": 11}, "mean_difference": -1.62, "mean_absolute_difference_as_percent_of_the_mean_size": 1.4, "mean_absolute_difference_in_changes_between_members_as_percent_of_their_mean_size": 6.2}}}, {"quantity": "the length of the bond that breaks, in Å", "methods_and_checks": ["Relaxed in PBE0-D3(BJ), in the DFT code. On 33 measured gas-phase bond lengths, PBE0-D3(BJ) is off by a mean of 0.009 Å (0.5%), and passes the marks that were set beforehand."], "members": [{"member": "Be(OH)2", "PBE0-D3(BJ)": 1.425}, {"member": "Mg(OH)2", "PBE0-D3(BJ)": 1.774}, {"member": "Ca(OH)2", "PBE0-D3(BJ)": 2.023}, {"member": "Sr(OH)2", "PBE0-D3(BJ)": 2.152}, {"member": "Ba(OH)2", "PBE0-D3(BJ)": 2.255}, {"member": "Zr(OH)2", "PBE0-D3(BJ)": 1.912}, {"member": "Hf(OH)2", "PBE0-D3(BJ)": 1.893}, {"member": "Ta(OH)2", "PBE0-D3(BJ)": 1.864}, {"member": "Zn(OH)2", "PBE0-D3(BJ)": 1.754}, {"member": "Cd(OH)2", "PBE0-D3(BJ)": 1.958}, {"member": "B(OH)2", "PBE0-D3(BJ)": 1.348}, {"member": "Al(OH)2", "PBE0-D3(BJ)": 1.698}, {"member": "Ga(OH)2", "PBE0-D3(BJ)": 1.79}, {"member": "In(OH)2", "PBE0-D3(BJ)": 2.004}, {"member": "Si(OH)2", "PBE0-D3(BJ)": 1.663}, {"member": "Ge(OH)2", "PBE0-D3(BJ)": 1.797}, {"member": "Sn(OH)2", "PBE0-D3(BJ)": 1.989}, {"member": "Pb(OH)2", "PBE0-D3(BJ)": 2.091}, {"member": "P(OH)2", "PBE0-D3(BJ)": 1.652}, {"member": "As(OH)2", "PBE0-D3(BJ)": 1.795}, {"member": "Sb(OH)2", "PBE0-D3(BJ)": 1.963}, {"member": "Bi(OH)2", "PBE0-D3(BJ)": 2.065}, {"member": "S(OH)2", "PBE0-D3(BJ)": 1.637}, {"member": "Se(OH)2", "PBE0-D3(BJ)": 1.783}, {"member": "Te(OH)2", "PBE0-D3(BJ)": 1.949}]}]}